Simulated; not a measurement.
{"formula": "Au3Sb", "space_group": "Cmcm", "property": "Mössbauer parameters", "of": {"nucleus": "121Sb"}, "method": {"name": "r²SCAN", "program": "dft", "known_error": "In our tests its isomer shifts missed 16 measured ones by 0.5 mm/s on average, and its quadrupole couplings missed 83 measured ones of various elements, three of them Sb's, by 10% in the median."}, "notes": ["The parameters are for atoms at rest. Velocities are for the γ ray of 37.13 keV. The coupling is eQVzz, for the ground level's tabulated quadrupole moment Q of −543 mb (Stone, IAEA, INDC(NDS)-0833, 2021).", "The isomer shift is against InSb, from the density at the nucleus by a straight line that is fitted to the measured shifts of 16 sites. In our tests that line put InSb itself at +0.47 mm/s, and not at zero. How well it ranks similar crystals hasn't been tested.", "Spin–orbit coupling is left out, which can move the gradients at and beside Au and Sb. In our tests it moved some heavy elements' by next to nothing, and Bi's in Bi₂Se₃ by over half."], "structure": {"cell": {"a": 6.927, "b": 9.891, "c": 4.629}, "sites": [["Au", "4c", 0, 0.1901, 0.25], ["Au", "8g", 0.2098, 0.9166, 0.25], ["Sb", "4c", 0, 0.6451, 0.25]], "relaxed_in": "r²SCAN", "starting_structure": "a calculated one from the Alexandria database"}, "values": {"sites": {"Sb": {"isomer_shift_mm_per_s": -4.08, "quadrupole_coupling_mm_per_s": -3.58, "Vzz_1e21_V_per_m2": 8.16, "asymmetry": 0.07, "Vzz_axis": "along a"}}}, "ground_state": {"method": "r²SCAN", "program": "dft", "energy_above_hull_meV_per_atom": 116, "magnetic_order": "none"}, "notes_on_the_results": {"notes": ["By Löwdin's projections, Sb's valence shell holds 1.90 s and 3.42 p electrons, of which the p orbital along the axis of Vzz holds 1.13 electrons, and the two across it 1.15 each on average. These counts move charge from anions to cations, so they compare only between sites with like neighbours, and to about 0.03 electron. In our tests an imbalance of under 0.2 electron followed the gradient poorly. In a few test crystals an s electron was worth about −19 mm/s of shift, and a p electron +1.", "The remaining notes are on the crystal's structure and ground state.", "Another structure of this formula, one from Alexandria in space group Pnma, lies 47 meV per atom below the crystal."]}, "run_times": {"this_property": ["r²SCAN single point with electric field gradients, 2 runs (8 atoms): 21 s (1,134 k-points) and 29 s (2,496 k-points) on 16 vCPUs (Intel Xeon).", "r²SCAN single point (8 atoms, 588 k-points): 66 s on 4 vCPUs (Intel Xeon).", "Together these used 18 vCPU-minutes."]}}